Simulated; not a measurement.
{"formula": "LiTi2O4", "space_group": "Fd-3m", "property": "sound speeds, the Debye temperature, and rough estimates of the thermal conductivity", "method": {"name": "Christoffel's equation for sound, starting from the crystal as relaxed in r²SCAN+D4", "program": "dft", "run_in": "r²SCAN+D4", "by_quantity": ["Debye temperature, longitudinal speed of sound, transverse speed of sound: r²SCAN+D4, from the elastic constants"], "in_general": "The elastic constants, from strained cells in the ground state's own method, give the speeds and the Debye temperature. Cahill's model gives the conductivity of a glass, and Slack's formula a rough one for the crystal, with no scattering calculated and the anharmonicity guessed from Poisson's ratio. In our test on 51 measured crystals, with r²SCAN's elastic constants, Slack's was typically off by a factor of 2.6, either way. The ground state's own program gives the stresses. Our own scripts fit the elastic constants to them, and apply the published formulas.", "caveats": ["The ground state's runs didn't search the filling of the open d or f shell, so a state of lower energy, perhaps with a gap, may have been missed."]}, "values": {"longitudinal_sound_speed_of_a_polycrystal_in_km/s": 7.99, "shear_sound_speed_of_a_polycrystal_in_km/s": 4.45, "Debye_mean_of_the_sound_speeds_in_km/s": 4.93, "highest_sound_speed_in_any_direction_in_km/s": 8.34, "lowest_sound_speed_in_any_direction_in_km/s": 3.83, "acoustic_impedance_of_a_polycrystal_in_MRayl": 30.2, "Debye_temperature_from_the_elastic_constants_in_K": 671, "least_lattice_thermal_conductivity_at_300_K_by_Cahill's_model_in_W/(m_K)": 1.46, "lattice_thermal_conductivity_at_300_K_by_Slack's_formula_in_W/(m_K)": null}, "structure": {"origin_choice": 2, "cell": {"a": 8.366}, "sites": [["Li", "8a", 0.125, 0.125, 0.125], ["Ti", "16d", 0.5, 0.5, 0.5], ["O", "32e", 0.2622, 0.2622, 0.2622]], "relaxed_in": "r²SCAN+D4", "starting_structure": "a measured one from the Crystallography Open Database"}, "notes_on_the_results": {"notes": ["Sound, from the elastic constants by the DFT code's r²SCAN+D4: in a polycrystal 7.99 km/s lengthwise and 4.45 in shear, from a bulk modulus of 141 GPa, a shear modulus of 74.8 GPa and a density of 3.78 g/cm³. Its acoustic impedance is 30.2 MRayl.", "The three waves' speeds in km/s are 7.55, 4.91 and 4.91 along a. Over all directions they range from 3.83 to 8.34.", "Debye temperature: 671 K, from a mean speed of 4.93 km/s, which is over the single crystal's directions and weights the slowest waves most.", "Cahill's model gives 1.46 W/(m K) at 300 K for the conductivity that its lattice would have as a glass, which is roughly the least that it could have.", "In r²SCAN+D4 it is a metal, whose electrons carry and scatter heat, so Slack's estimate is left out.", "A scan of these strained cells with the program dftd4 found no sharp step in D4."]}, "run_times": {"this_calculation": ["r²SCAN+D4 relaxation in a fixed cell for the elastic constants, 3 runs (14 atoms, 12×12×12 k-mesh, spin-polarised): from 30 s (1 step) to 4.3 min (6 steps) on 16 vCPUs, summing to 7.0 min.", "dftd4, D4 dispersion coefficients under strain (14 atoms): 1 s on 4 vCPUs (AMD EPYC).", "Together these used 1.9 vCPU-hours."]}}